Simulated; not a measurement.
{"material": "amorphous Mg₂Nb₂O₇ on 4H-SiC", "family": "amorphous insulators on GaN and silicon carbide", "design": {"channel": "4H-SiC", "host": "Mg", "guest": "Nb", "share": 0.5, "nitrogen": 0}, "what": "one cell of amorphous Mg₂Nb₂O₇", "formula": "Mg20Nb20O70", "method": "Quenched from the melt with the learned potential PET-MAD, which also gave the vibrations, and relaxed with its cell in r²SCAN (our DFT code). The gap with vibrations is from one snapshot, so its difference from the gap at rest is noisy. A gap is at Γ. It passes over one filled level for every 20 anions, and up to as many empty ones that are spread over fewer than ten atoms. The number of empty levels that are passed over is 4 in r²SCAN, 4 in HSE06, and in dielectric-dependent PBE0 4 at rest and 1 in the snapshot. So those four gaps may not all end on the same level. With 1 empty level passed over in each, and the same filled ones, the gaps would be 3.84, 4.92, 6.03 and 6.06 eV. Our DFT code is version 0.2.0, and VASP is version 6.6.1, in our patched build r10. PET-MAD gives forces in two ways, as the gradient of its energy and by a quicker direct prediction, which needn't agree with it. This cell was quenched with the gradient, and the glasses in the method's own check against measurements with the direct forces. The optical permittivity is from r²SCAN in VASP.", "check_against_measurements": {"summary": "Barriers for holes were compared with 18 photoemission values from three groups, mostly of simple oxides on GaN. A change of insulator within one group's values was 0.63 eV off, against 1.03 eV for predicting no change, but among the metal oxides alone it was hardly better than predicting no change. Barriers for electrons failed the same check (1.6 eV off, no better than no change), and oxynitrides, the interface's own dipole and the other properties are unchecked.", "properties": {"barrier for holes": {"bar": "missed, with an error in a change of 0.63 eV, where 0.5 was allowed and predicting no change gives 1.03", "least_change_taken_as_resolved": "0.65 eV"}}, "failed": {"barrier for electrons": "an error in a change of 1.63 eV, against a bar of 0.50 and 1.60 for predicting no change"}}, "known_limit": "Against 12 measured cases on GaN and SiC, ten of this method's conduction edges were within about 0.8 eV, as often high as low. MgO's was about 3 eV too low, and that of an oxide of Al and Ti 1.5 eV too high. So a change in the barrier for electrons between insulators was no better than predicting none.", "caveats": ["By our own rule, a cell is partly crystallised if its cations' strongest Bragg peak is over half a perfect crystal's. Glassy ones have 0.15 to 0.4 of it, and some lie between.", "The hybrid's gaps of these glasses can miss those of real films by about 2 eV either way. Silica's is 9.9 eV against a measured 8.9 (Afanas'ev and Stesmans, 2000), and MgO's barriers on GaN are 2.3 eV for holes and 0.1 for electrons, against a measured 1.2 and 2.8 (Supardan and colleagues, 2019)."], "quench_ps": 14.7, "partly_crystallised": false, "density_g_cm3": 3.703, "optical_permittivity_zz": 3.495, "gap_ev": {"r2scan": 4.148, "hse06": 5.242, "dielectric_dependent_pbe0": 6.356, "dielectric_dependent_pbe0_with_vibrations": 6.064}, "cations": {"Mg": {"anions_around": 4.8, "median_bond_angstrom": 2.038}, "Nb": {"anions_around": 5.35, "median_bond_angstrom": 1.95}}, "largest_force_left_ev_angstrom": 0.038, "structure_from_learned_potential": {"lattice_angstrom": [[11.69, 0.0, 0.0], [0.0, 11.69, 0.0], [0.0, 0.0, 11.69]], "sites_fractional": [["O", 0.8446, 0.1325, 0.5282], ["Nb", 0.4343, 0.4919, 0.0298], ["O", 0.1902, 0.6701, 0.2384], ["O", 0.0494, 0.5088, 0.9332], ["O", 0.0803, 0.9707, 0.9193], ["Nb", 0.3954, 0.8068, 0.472], ["Nb", 0.3493, 0.7611, 0.9446], ["Nb", 0.2029, 0.9737, 0.2982], ["Nb", 0.4567, 0.6598, 0.7035], ["O", 0.3103, 0.1458, 0.0077], ["Mg", 0.1056, 0.6126, 0.0788], ["O", 0.1646, 0.3329, 0.7744], ["O", 0.8027, 0.5962, 0.5913], ["O", 0.3924, 0.6508, 0.0654], ["O", 0.2971, 0.3113, 0.5612], ["O", 0.7319, 0.5037, 0.3263], ["Mg", 0.7526, 0.8275, 0.3751], ["O", 0.3094, 0.8577, 0.3258], ["O", 0.0048, 0.1908, 0.93], ["O", 0.0535, 0.265, 0.457], ["Mg", 0.681, 0.254, 0.5466], ["Mg", 0.1844, 0.4866, 0.8358], ["Mg", 0.2146, 0.272, 0.4175], ["O", 0.7062, 0.762, 0.9867], ["O", 0.0382, 0.516, 0.2055], ["O", 0.3168, 0.7344, 0.761], ["O", 0.5127, 0.7753, 0.5901], ["Mg", 0.9706, 0.261, 0.1054], ["O", 0.4513, 0.7005, 0.3518], ["O", 0.5198, 0.0508, 0.9855], ["Nb", 0.8463, 0.0226, 0.1958], ["Mg", 0.8671, 0.4675, 0.2036], ["O", 0.0028, 0.9471, 0.5466], ["O", 0.8949, 0.0928, 0.3271], ["O", 0.7659, 0.8779, 0.5577], ["Nb", 0.2869, 0.3038, 0.1408], ["O", 0.8361, 0.9479, 0.0135], ["Mg", 0.1632, 0.0066, 0.557], ["O", 0.8856, 0.7266, 0.3996], ["O", 0.9082, 0.3102, 0.2563], ["Mg", 0.5108, 0.3951, 0.786], ["O", 0.6763, 0.9689, 0.3383], ["O", 0.2137, 0.0872, 0.6939], ["O", 0.0666, 0.9052, 0.3104], ["Nb", 0.2658, 0.2446, 0.7024], ["Mg", 0.3493, 0.7256, 0.2143], ["Mg", 0.0679, 0.798, 0.8969], ["Mg", 0.6439, 0.6407, 0.8955], ["O", 0.3875, 0.8489, 0.095], ["O", 0.8176, 0.6198, 0.1477], ["O", 0.695, 0.135, 0.6817], ["Nb", 0.7206, 0.2398, 0.7938], ["O", 0.9712, 0.5151, 0.4135], ["Mg", 0.2053, 0.9601, 0.8016], ["Nb", 0.8293, 0.5809, 0.4367], ["O", 0.8673, 0.3871, 0.0471], ["O", 0.488, 0.7143, 0.8654], ["O", 0.4259, 0.5048, 0.6854], ["O", 0.3133, 0.2613, 0.2857], ["O", 0.8239, 0.8572, 0.2177], ["O", 0.6227, 0.6323, 0.7207], ["O", 0.584, 0.181, 0.428], ["O", 0.1984, 0.7091, 0.9593], ["Nb", 0.1186, 0.5658, 0.3379], ["Mg", 0.0156, 0.8157, 0.4381], ["O", 0.2222, 0.4662, 0.3998], ["O", 0.9772, 0.7332, 0.0165], ["O", 0.9695, 0.087, 0.1071], ["O", 0.1485, 0.5784, 0.7008], ["O", 0.2784, 0.4597, 0.1354], ["Nb", 0.9031, 0.4499, 0.9094], ["O", 0.3374, 0.6575, 0.5572], ["Mg", 0.4555, 0.207, 0.9375], ["Nb", 0.8309, 0.7571, 0.0801], ["O", 0.1153, 0.6897, 0.4829], ["O", 0.5595, 0.4975, 0.9302], ["Nb", 0.9093, 0.2499, 0.4047], ["O", 0.807, 0.3455, 0.4799], ["O", 0.5975, 0.2705, 0.8832], ["O", 0.6508, 0.3625, 0.6849], ["O", 0.3247, 0.9234, 0.9129], ["Nb", 0.8613, 0.9978, 0.6047], ["O", 0.1365, 0.2592, 0.1112], ["O", 0.2207, 0.0113, 0.1452], ["Mg", 0.6838, 0.0336, 0.0001], ["O", 0.8558, 0.3479, 0.7908], ["Nb", 0.5476, 0.0512, 0.3535], ["O", 0.6694, 0.6874, 0.421], ["O", 0.1165, 0.8233, 0.733], ["O", 0.4366, 0.3249, 0.0595], ["O", 0.2088, 0.0832, 0.4147], ["O", 0.2641, 0.8662, 0.5496], ["Nb", 0.5703, 0.5675, 0.3368], ["Mg", 0.741, 0.5007, 0.7085], ["Nb", 0.9327, 0.0526, 0.9206], ["Mg", 0.3519, 0.4752, 0.523], ["O", 0.9016, 0.0045, 0.7613], ["Mg", 0.6812, 0.7299, 0.5909], ["O", 0.524, 0.5266, 0.1925], ["O", 0.4691, 0.9551, 0.4566], ["O", 0.5, 0.4793, 0.4398], ["O", 0.781, 0.1354, 0.9074], ["O", 0.3326, 0.4875, 0.9098], ["Nb", 0.3893, 0.0088, 0.0675], ["Mg", 0.1387, 0.1089, 0.0316], ["O", 0.7998, 0.5603, 0.865], ["O", 0.3989, 0.2599, 0.7856], ["Nb", 0.186, 0.7107, 0.6351], ["O", 0.451, 0.0505, 0.2161], ["O", 0.7174, 0.0949, 0.1516]]}, "structure_after_r2scan": {"lattice_angstrom": [[11.818, 0.08, -0.275], [0.08, 11.35, -0.329], [-0.275, -0.329, 11.599]], "sites_fractional": [["O", 0.8455, 0.1631, 0.5368], ["Nb", 0.4449, 0.4859, 0.0277], ["O", 0.1827, 0.6622, 0.2348], ["O", 0.0516, 0.4945, 0.9366], ["O", 0.0821, 0.9769, 0.9201], ["Nb", 0.3877, 0.8126, 0.4787], ["Nb", 0.3445, 0.7494, 0.9439], ["Nb", 0.1914, 0.9695, 0.2865], ["Nb", 0.4594, 0.6621, 0.7027], ["O", 0.312, 0.1493, 0.0119], ["Mg", 0.1001, 0.6032, 0.0806], ["O", 0.1676, 0.3418, 0.7742], ["O", 0.8066, 0.6098, 0.6013], ["O", 0.3952, 0.648, 0.0667], ["O", 0.2971, 0.3113, 0.5591], ["O", 0.7319, 0.5083, 0.3189], ["Mg", 0.7489, 0.8203, 0.3729], ["O", 0.2959, 0.8539, 0.3285], ["O", 0.0074, 0.2064, 0.9417], ["O", 0.0583, 0.2687, 0.4603], ["Mg", 0.6936, 0.2621, 0.5435], ["Mg", 0.1862, 0.5038, 0.8408], ["Mg", 0.2149, 0.2735, 0.4083], ["O", 0.7058, 0.7962, 0.9763], ["O", 0.0207, 0.514, 0.2027], ["O", 0.3147, 0.7285, 0.7606], ["O", 0.5084, 0.7835, 0.5983], ["Mg", 0.9861, 0.2815, 0.1238], ["O", 0.447, 0.7006, 0.3561], ["O", 0.5198, 0.0342, 0.9862], ["Nb", 0.862, 0.0242, 0.1958], ["Mg", 0.8467, 0.4753, 0.1946], ["O", 0.9966, 0.9612, 0.5363], ["O", 0.8899, 0.1062, 0.3356], ["O", 0.769, 0.8883, 0.5531], ["Nb", 0.3043, 0.3039, 0.1497], ["O", 0.8694, 0.9393, 0.0171], ["Mg", 0.1554, 0.0174, 0.5463], ["O", 0.8827, 0.7146, 0.396], ["O", 0.9002, 0.3207, 0.2636], ["Mg", 0.5141, 0.3887, 0.7854], ["O", 0.6497, 0.9492, 0.3335], ["O", 0.207, 0.0912, 0.6929], ["O", 0.0509, 0.9086, 0.2939], ["Nb", 0.2647, 0.249, 0.6994], ["Mg", 0.3413, 0.7165, 0.2161], ["Mg", 0.068, 0.7984, 0.903], ["Mg", 0.6478, 0.6445, 0.9016], ["O", 0.378, 0.8452, 0.0998], ["O", 0.7943, 0.6211, 0.1197], ["O", 0.7009, 0.1108, 0.6751], ["Nb", 0.7198, 0.2226, 0.7934], ["O", 0.9757, 0.5055, 0.4218], ["Mg", 0.1971, 0.9621, 0.7971], ["Nb", 0.8315, 0.5683, 0.4473], ["O", 0.8653, 0.383, 0.0449], ["O", 0.4872, 0.7133, 0.8709], ["O", 0.4375, 0.5021, 0.679], ["O", 0.338, 0.2757, 0.2982], ["O", 0.8292, 0.8552, 0.2193], ["O", 0.6256, 0.6408, 0.7248], ["O", 0.5923, 0.1834, 0.4284], ["O", 0.1953, 0.6894, 0.948], ["Nb", 0.1106, 0.5654, 0.3381], ["Mg", 0.005, 0.8222, 0.4252], ["O", 0.2175, 0.4635, 0.3936], ["O", 0.9806, 0.7262, 0.0196], ["O", 0.9751, 0.1034, 0.1136], ["O", 0.1469, 0.5733, 0.6893], ["O", 0.2885, 0.4615, 0.1313], ["Nb", 0.907, 0.4333, 0.908], ["O", 0.3361, 0.6567, 0.5541], ["Mg", 0.4615, 0.1965, 0.9358], ["Nb", 0.8349, 0.7617, 0.0729], ["O", 0.1112, 0.6954, 0.4727], ["O", 0.5682, 0.4962, 0.9333], ["Nb", 0.9119, 0.2703, 0.4131], ["O", 0.8073, 0.3793, 0.4914], ["O", 0.5984, 0.2578, 0.8788], ["O", 0.6546, 0.3544, 0.6895], ["O", 0.3149, 0.9165, 0.9138], ["Nb", 0.8595, 0.016, 0.6031], ["O", 0.1501, 0.2619, 0.1393], ["O", 0.2184, 0.0078, 0.1387], ["Mg", 0.6869, 0.9873, 0.9926], ["O", 0.8585, 0.3178, 0.7917], ["Nb", 0.5357, 0.0495, 0.3603], ["O", 0.6662, 0.6873, 0.4323], ["O", 0.1109, 0.8183, 0.7343], ["O", 0.4481, 0.3196, 0.062], ["O", 0.2047, 0.0873, 0.404], ["O", 0.2574, 0.8717, 0.5555], ["Nb", 0.5691, 0.5687, 0.3416], ["Mg", 0.7378, 0.5043, 0.702], ["Nb", 0.9358, 0.0629, 0.9271], ["Mg", 0.3579, 0.4695, 0.5149], ["O", 0.9118, 0.0185, 0.7578], ["Mg", 0.6815, 0.7431, 0.5985], ["O", 0.5269, 0.5271, 0.1909], ["O", 0.4552, 0.9643, 0.4667], ["O", 0.5062, 0.4757, 0.4394], ["O", 0.7751, 0.1129, 0.9098], ["O", 0.3436, 0.4868, 0.9006], ["Nb", 0.389, 0.0048, 0.0644], ["Mg", 0.1428, 0.118, 0.035], ["O", 0.8044, 0.5493, 0.8634], ["O", 0.3987, 0.2549, 0.7869], ["Nb", 0.1836, 0.7082, 0.632], ["O", 0.4451, 0.0564, 0.2171], ["O", 0.7267, 0.074, 0.1444]]}, "run_times": ["r²SCAN and HSE06 on the channel's crystal in our DFT code (8 atoms): 8 s on 16 vCPUs (Intel Xeon).", "melt and quench of the insulator on the channel with PET-MAD, 10 runs (279 atoms): 679 to 2,061 s each on 16 vCPUs (AMD EPYC, Intel Xeon).", "r²SCAN relaxation of the stack in our DFT code, 10 runs (375 atoms): 231 to 369 s each on 16 vCPUs (AMD EPYC, Intel Xeon).", "melt, quench and vibrations of the glass with PET-MAD, on its energy's gradient, 6 runs (110 atoms): 4,148 to 4,518 s each on 4 vCPUs (AMD EPYC).", "r²SCAN relaxation of the glass in our DFT code, 6 runs (110 atoms): 170 to 470 s each on 16 vCPUs (AMD EPYC, Intel Xeon).", "levels of the glass in our DFT code, once with HSE06 and twice with dielectric-dependent PBE0, 6 runs (110 atoms): 297 to 519 s each on 16 vCPUs (AMD EPYC)."]}